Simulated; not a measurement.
{"formula": "Ba2SnBiP", "space_group": "P2_1/m", "property": "Bader charges", "method": {"name": "r²SCAN+rVV10, with Bader's analysis of the density", "program": "our DFT code", "known_error": "In our tests on over 100 crystals, our DFT code's and VASP's mean charges of an element differed by 0.01 e in the median, and by about 0.3 e at most, in perchlorates, where our DFT code's match a calculation with all the electrons."}, "notes": ["A Bader charge is not an oxidation state: in a salt it's usually smaller, and in an alloy it also counts how the atoms share the space.", "Our own script averages the atoms' charges, and gives any maximum of the density on a bond between two like atoms of a non-metal or metalloid to those atoms.", "Electrons between the atoms, as in an electride, count as an atom's unless the density has a maximum there.", "The values leave out spin–orbit coupling."], "caution": "The crystal's structure or ground state is in some doubt; see the notes after the results.", "structure": {"cell": {"a": 7.949, "b": 4.649, "c": 10.877, "beta": 108.56}, "sites": [["Ba", "2e", 0.2196, 0.25, 0.4769], ["Ba", "2e", 0.2292, 0.25, 0.886], ["Sn", "2e", 0.5053, 0.25, 0.3031], ["Bi", "2e", 0.7039, 0.25, 0.8427], ["P", "2e", 0.8277, 0.25, 0.3184]], "relaxed_in": "r²SCAN+rVV10", "starting_structure": "a calculated one from the Alexandria database"}, "values": {"mean_charges_e": {"Ba": 1.31, "Sn": -0.08, "Bi": -0.99, "P": -1.56}, "mean_basin_volumes_Å3": {"Ba": 31.3, "Sn": 33.5, "Bi": 56.4, "P": 38.1}}, "ground_state": {"method": "r²SCAN+rVV10", "program": "our DFT code", "energy_above_hull_meV_per_atom": 34, "magnetic_order": "none"}, "notes_on_the_results": {"notes": ["The remaining notes are on the crystal's structure and ground state.", "The ground state's bands, in r²SCAN+rVV10, touch or overlap only slightly, and that functional can close a real gap."]}, "run_times": {"this_property": ["Our DFT code, r²SCAN+rVV10 single point with Bader charges (10 atoms, 240 k-points): 25 s on 16 vCPUs (Intel Xeon)."]}}